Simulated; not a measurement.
{"material": "amorphous B₆₄H₂₉N₇ at 2.025 g/cm³", "family": "covalent amorphous films", "design": {"base": "B", "second": "H", "second_percent": 29, "third": "N", "third_percent": 7, "fourth": null, "fourth_percent": 0, "packing": 91}, "nominal_atomic_percent": {"B": 64.0, "H": 29.0, "N": 7.0}, "method": "One cell of this glass, which learned potentials quenched from the melt and DFT then relaxed. One cell's values scatter about the glass's. Springs hindered gas molecules from forming while it was hot, and where there is Si they also hinder any O from bonding to C or H. The density is an input. So fast a quench leaves far more dangling bonds than a real film has, and the composition may really crystallise or unmix. VASP then calculated the cells in r²SCAN+rVV10 at one k-point, without spin. A learned potential proposes how the ions follow a strain or a field, and directions in which it slides are pinned. That can leave one cell's modulus a fifth too high. The moduli are Voigt's averages, an upper bound. Neighbours are counted within 0.4 Å of the sum of their covalent radii but not across four-membered rings, and their means are over the atoms other than hydrogen. The mean bond length averages each kind of bond's median, and leaves out bonds to hydrogen. The formation energy is from the elements' crystals and molecules, with no correction. The electrons' responses are plain r²SCAN's. The spectrum is of independent electrons on a finer mesh, with the empty bands raised by HSE06's shift. The index is at 633 nm, from ε∞ in a finite field, with that spectrum's dispersion.", "check_against_measurements": {"summary": "Against measurements on deposited films, at their measured densities, this method's mean error, and its root-mean-square error in a change, were: Young's modulus 15% high and 31% (9 cases, and 4 with no value); index 31% high and 76% (10 cases, and 7 with no value); dielectric constant κ 4% low and 23% (13 cases, and 1 with no value). Over amorphous materials of all sorts, they were 1% high and 2% for 50 bond lengths, and 1% high and 13% for 53 coordination numbers. The index did no better than predicting no change. No formation energy or thermal conductivity was compared.", "properties": {"Young's modulus": {"bar": "missed, with an error in a change of 31%, against a bar of 22% and 143% for predicting no change", "least_change_taken_as_resolved": "37%"}, "dielectric constant κ": {"bar": "missed, with an error in a change of 23%, against a bar of 15% and 40% for predicting no change", "least_change_taken_as_resolved": "27%"}, "mean bond length": {"bar": "missed, with an error in a change of 2.7% among films, against a bar of 2% and 22% for predicting no change", "least_change_taken_as_resolved": "4%"}, "mean coordination number": {"bar": "missed, with an error in a change of 13% (15% among films), against a bar of 10% and 69% for predicting no change", "least_change_taken_as_resolved": "17%"}}, "failed": {"refractive index": "an error in a change of 76%, against a bar of 3.5% and 18% for predicting no change"}}, "caution": "Some of these results are doubtful; see the notes after them.", "atoms_in_the_cell": {"B": 82, "H": 37, "N": 9}, "density_g_per_cm3": 2.025, "youngs_modulus_gpa": 235.219, "mean_coordination": 5.725, "mean_bond_length_angstrom": 1.76, "formation_energy_ev_per_atom": -0.001, "pressure_gpa": 5.309, "static_dielectric_constant": 12.069, "refractive_index": 2.772, "bulk_modulus_gpa": 131.805, "shear_modulus_gpa": 97.799, "electronic_dielectric_constant": 9.717, "hse06_gap_between_levels_at_gamma_ev": 0.744, "failures": [], "structure_from_the_learned_potential": {"cubic_cell_side_angstrom": 9.513, "positions_angstrom": {"B": [[6.866, 1.07, 2.493], [1.721, 6.316, 1.989], [4.413, 0.964, 0.358], [3.241, 0.092, 7.129], [5.921, 5.926, 0.973], [8.916, 1.173, 8.299], [7.303, 0.934, 7.631], [4.427, 6.941, 1.01], [8.196, 2.322, 7.19], [7.62, 8.004, 6.16], [6.789, 8.815, 1.945], [2.253, 4.702, 2.276], [1.595, 5.011, 8.97], [2.035, 0.97, 8.082], [4.19, 7.304, 2.777], [3.022, 3.261, 4.551], [2.071, 2.635, 0.95], [6.106, 1.348, 0.118], [0.992, 3.575, 1.967], [5.348, 0.538, 1.847], [6.82, 1.383, 4.214], [6.399, 5.111, 2.636], [9.142, 3.557, 3.019], [7.651, 0.619, 9.392], [2.834, 7.437, 1.538], [8.083, 4.952, 2.732], [2.099, 5.776, 3.566], [4.781, 5.146, 8.282], [4.887, 2.559, 7.247], [5.64, 6.693, 3.667], [2.469, 1.076, 0.41], [6.576, 7.948, 4.674], [9.03, 4.339, 1.435], [5.579, 4.248, 1.346], [5.059, 8.87, 4.589], [3.914, 6.098, 4.09], [5.332, 4.998, 4.074], [3.405, 2.93, 6.197], [3.543, 8.53, 3.768], [7.292, 7.502, 3.221], [9.378, 6.148, 1.808], [2.415, 3.498, 8.924], [3.211, 7.722, 9.372], [5.821, 7.31, 2.079], [0.765, 6.977, 3.253], [3.642, 2.543, 0.675], [2.15, 2.723, 7.425], [3.223, 4.997, 8.785], [7.521, 3.713, 8.259], [8.968, 1.782, 0.384], [8.864, 4.753, 4.237], [2.168, 8.851, 0.689], [6.374, 3.156, 0.307], [2.439, 1.412, 6.338], [0.832, 1.621, 1.393], [0.886, 5.646, 7.403], [5.153, 1.074, 4.773], [3.877, 3.972, 1.763], [6.468, 0.065, 5.251], [5.478, 1.904, 3.224], [5.712, 3.725, 8.172], [4.233, 1.377, 6.158], [5.189, 3.617, 2.912], [3.315, 9.463, 8.949], [4.811, 7.621, 8.753], [8.168, 3.34, 0.412], [7.438, 1.883, 1.116], [3.711, 4.406, 3.556], [8.671, 6.397, 3.443], [1.03, 5.084, 1.008], [3.666, 3.804, 7.617], [4.367, 5.228, 0.572], [1.129, 4.218, 3.798], [2.281, 6.7, 8.299], [4.486, 0.405, 3.314], [4.931, 2.381, 9.028], [6.57, 2.831, 6.953], [0.68, 5.789, 4.588], [0.445, 7.273, 6.572], [7.525, 9.28, 3.619], [0.87, 3.754, 8.081], [9.069, 2.89, 8.555]], "H": [[9.358, 8.673, 5.13], [8.915, 6.856, 0.989], [8.674, 8.648, 0.959], [2.499, 8.739, 1.912], [8.293, 4.377, 5.204], [6.416, 6.62, 7.413], [2.51, 8.392, 4.325], [8.087, 6.787, 7.886], [8.775, 2.482, 3.289], [4.46, 0.503, 7.2], [1.147, 3.432, 6.855], [5.728, 4.687, 5.151], [4.173, 8.364, 5.243], [5.651, 8.456, 8.81], [3.663, 6.399, 5.22], [6.647, 3.283, 5.869], [0.789, 1.698, 4.995], [2.827, 6.705, 7.235], [0.85, 8.158, 3.313], [3.022, 8.565, 6.617], [4.568, 6.673, 6.883], [3.23, 0.338, 3.28], [6.79, 6.049, 0.164], [0.858, 1.014, 2.416], [7.579, 2.16, 4.629], [6.008, 8.951, 7.151], [7.827, 4.837, 8.078], [0.577, 8.92, 8.294], [1.017, 8.614, 0.545], [1.606, 3.489, 4.713], [1.672, 0.359, 4.685], [7.716, 5.961, 6.533], [2.868, 2.272, 3.914], [0.539, 0.216, 6.871], [8.709, 9.338, 3.691], [7.47, 7.981, 0.118], [8.766, 2.46, 6.163]], "N": [[0.733, 7.01, 8.01], [9.066, 8.219, 5.976], [5.042, 6.526, 7.773], [0.849, 6.024, 6.01], [1.374, 0.991, 5.411], [0.621, 0.359, 7.902], [7.71, 8.811, 0.659], [7.469, 6.791, 7.072], [6.845, 9.355, 6.724]]}}, "structure_relaxed_by_dft": {"cubic_cell_side_angstrom": 9.513, "positions_angstrom": {"B": [[6.851, 1.111, 2.461], [1.742, 6.319, 1.977], [4.397, 0.975, 0.376], [3.264, 0.116, 7.127], [5.935, 5.97, 0.967], [8.891, 1.204, 8.228], [7.287, 0.946, 7.555], [4.483, 6.988, 0.993], [8.209, 2.369, 7.113], [7.691, 7.977, 6.135], [6.84, 8.819, 1.952], [2.261, 4.702, 2.232], [1.609, 5.021, 8.996], [2.033, 0.961, 8.053], [4.177, 7.284, 2.792], [2.99, 3.262, 4.508], [1.981, 2.61, 0.983], [6.052, 1.35, 0.279], [0.962, 3.581, 1.988], [5.354, 0.481, 1.863], [6.806, 1.37, 4.208], [6.408, 5.18, 2.65], [9.082, 3.595, 3.017], [7.608, 0.661, 9.362], [2.864, 7.442, 1.538], [8.088, 5.01, 2.726], [2.135, 5.75, 3.565], [4.78, 5.121, 8.256], [5.008, 2.7, 6.714], [5.665, 6.761, 3.699], [2.362, 1.086, 0.457], [6.668, 7.904, 4.675], [9.005, 4.369, 1.422], [5.563, 4.295, 1.374], [5.06, 8.738, 4.696], [3.891, 6.089, 4.15], [5.329, 5.024, 4.109], [3.41, 2.935, 6.167], [3.488, 8.498, 3.754], [7.375, 7.556, 3.204], [9.393, 6.179, 1.803], [2.423, 3.489, 8.939], [3.257, 7.757, 9.363], [5.868, 7.304, 2.097], [0.824, 6.988, 3.244], [3.542, 2.566, 0.804], [2.223, 2.735, 7.431], [3.221, 5.035, 8.752], [7.436, 3.7, 8.225], [8.934, 1.806, 0.329], [8.856, 4.791, 4.242], [2.156, 8.845, 0.7], [6.395, 3.208, 0.373], [2.416, 1.408, 6.318], [0.737, 1.589, 1.357], [0.891, 5.574, 7.37], [5.146, 1.0, 4.756], [3.872, 4.02, 1.757], [6.483, 0.017, 5.208], [5.449, 1.867, 3.232], [5.554, 3.573, 8.219], [4.171, 1.324, 6.081], [5.155, 3.626, 2.934], [3.28, 0.029, 9.026], [4.859, 7.577, 8.69], [8.137, 3.391, 0.374], [7.459, 1.923, 1.109], [3.716, 4.443, 3.6], [8.728, 6.44, 3.441], [1.011, 5.103, 1.01], [3.786, 3.711, 7.727], [4.381, 5.277, 0.598], [1.107, 4.21, 3.779], [2.345, 6.706, 8.299], [4.48, 0.273, 3.312], [4.915, 2.513, 9.387], [6.541, 2.587, 7.133], [0.703, 5.776, 4.575], [0.505, 7.225, 6.59], [7.562, 9.308, 3.613], [0.9, 3.776, 8.051], [9.045, 2.936, 8.5]], "H": [[9.436, 8.403, 5.014], [8.945, 6.915, 0.998], [8.673, 8.612, 0.848], [2.472, 8.765, 1.903], [8.246, 4.474, 5.22], [6.512, 6.601, 7.429], [2.585, 8.394, 4.502], [8.18, 6.804, 7.912], [8.674, 2.517, 3.218], [4.494, 0.55, 7.158], [1.235, 3.425, 6.84], [5.762, 4.742, 5.187], [4.423, 8.325, 5.6], [5.641, 8.479, 8.691], [3.668, 6.423, 5.277], [6.169, 3.011, 5.958], [0.583, 1.693, 5.223], [2.882, 6.674, 7.227], [0.927, 8.172, 3.322], [3.075, 8.549, 6.685], [4.713, 6.646, 6.804], [3.216, 0.263, 3.286], [6.795, 6.109, 0.148], [0.724, 0.983, 2.387], [7.499, 2.203, 4.653], [6.053, 8.902, 7.113], [7.609, 4.814, 7.917], [0.57, 8.969, 8.404], [1.013, 8.554, 0.538], [1.575, 3.458, 4.684], [1.611, 0.61, 4.533], [7.801, 5.961, 6.558], [2.842, 2.268, 3.861], [0.498, 0.061, 6.894], [8.743, 9.409, 3.726], [7.389, 8.016, 0.061], [8.69, 2.598, 6.058]], "N": [[0.795, 6.952, 8.031], [9.167, 8.191, 5.968], [5.104, 6.474, 7.736], [0.931, 5.981, 5.999], [1.34, 1.045, 5.401], [0.61, 0.35, 7.894], [7.7, 8.824, 0.604], [7.547, 6.79, 7.102], [6.883, 9.321, 6.681]]}}, "notes_on_the_results": {"known_limit": "A later test found that the cells of amorphous B₆₄H₂₉N₇ at 2.025 g/cm³ (a packing of 91) have partly unmixed. On average, B is 83% of the atoms in a cell's richer half and 45% in the other, where a random mix would give about 71% and 57%. The means over the cells may therefore depend on their size, and needn't be a uniform film's. "}, "run_times": ["melt and quenches on learned NEPs in LAMMPS, and an anneal on PET-MAD-S 1.6, 6 runs (124 to 128 atoms): 8,366 to 9,520 s each on 4 vCPUs (AMD EPYC).", "r²SCAN+rVV10 relaxation in VASP, 5 runs (124 to 128 atoms): 496 to 1,037 s each on 16 vCPUs (AMD EPYC, Intel Xeon).", "r²SCAN response to a field in VASP, 4 runs (124 to 128 atoms): 367 to 1,122 s each on 16 vCPUs (AMD EPYC, Intel Xeon).", "r²SCAN+rVV10 force constants in VASP, 3 runs (124 to 128 atoms): 431 to 805 s each on 16 vCPUs (AMD EPYC, Intel Xeon).", "r²SCAN+rVV10 elastic constants in VASP, 5 runs (124 to 128 atoms): 741 to 1,319 s each on 16 vCPUs (AMD EPYC, Intel Xeon).", "HSE06 levels in VASP, 4 runs (124 to 128 atoms): 51 to 84 s each on 16 vCPUs (AMD EPYC, Intel Xeon).", "r²SCAN optical spectrum in VASP, 4 runs (124 to 128 atoms): 130 to 311 s each on 16 vCPUs (AMD EPYC, Intel Xeon).", "r²SCAN+rVV10 force constants in VASP, with no result: 439 s on 16 vCPUs (AMD EPYC)."]}